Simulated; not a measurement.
{"formula": "Cs2BaZn3F12", "space_group": "R-3m", "property": "magnetic ordering temperature, exchange couplings and magnons", "method": {"name": "r²SCAN linear response, with a classical Monte Carlo", "program": "The DFT code and UppASD 6.0.2", "known_error": "Our tests had too few crystals with such spins to give its error, but a weak ferromagnet's temperature can be over ten times too high."}, "notes": ["These values belong to the calculated collinear order, which may well not be the real one, and another order would have others.", "The spins are turned slightly, with all the electrons free to relax, and the energy is mapped on E = −Σ J e·e over pairs of unit vectors, so a positive J favours parallel spins.", "The response is on a k-mesh of 343 points, with 192 empty bands and a smearing of 0.1 eV.", "The Curie–Weiss temperature is much rougher than an ordering temperature, and can have the wrong sign where couplings compete.", "An element's sites are numbered as they come in the structure.", "The remaining notes are on the crystal's structure and ground state.", "Without a U, r²SCAN can turn an insulating oxide or halide with moments into a metal.", "r²SCAN can give a metal moments that are too large, or that the real one lacks, and can choose the wrong order."], "caution": "Some of these results are doubtful; see the notes after them.", "values": {"curie_temperature_K": null}, "structure": {"cell": {"a": 7.602, "c": 17.664}, "sites": [["Cs", "6c", 0, 0, 0.393], ["Ba", "3a", 0, 0, 0], ["Zn", "9d", 0.5, 0, 0.5], ["F", "18h", 0.124, 0.876, 0.1486], ["F", "18h", 0.1482, 0.8518, 0.728]], "relaxed_in": "r²SCAN", "starting_structure": "a calculated one from the Alexandria database"}, "ground_state": {"method": "r²SCAN", "program": "dft", "energy_above_hull_meV_per_atom": 13, "magnetic_order": "ferromagnetic", "kind_of_order_is_decided_in_this_method": false}, "notes_on_the_results": {"notes": ["None of the figures below is given as a value, since its spins lie on molecules or small clusters, whose atoms turn together, and the model takes each atom for a spin of its own.", "An oxide or a halide without a gap is often a false metal, whose couplings can be far from the real crystal's.", "In this calculation it is a metal. Its spins are Zn 0.45 and F2 0.11 μB, with what they induce around them.", "The chief couplings in meV, each with the first atom's number of such neighbours: Zn–F2 +56.3 (2 at 1.88 Å), −0.10 (4 at 4.05 Å), +2.2 (4 at 4.42 Å); F2–F2 +0.17 (2 at 3.26 Å), −0.23 (2 at 3.38 Å), +7.5 (1 at 3.75 Å); Zn–Zn +9.7 (4 at 3.80 Å).", "All of one atom's couplings add up to: Zn +161, F2 +69.4 meV. The model fades them out between 7 and 14 Å, and each sum is of the faded ones, though the chief couplings are given whole.", "In the model this order is stable against every small turn, so no spiral, canting or other order lies lower.", "In a classical Monte Carlo (UppASD) it orders at 100 K, against 433 K in mean field. Moments this small change their size as they turn, which the model leaves out, so the temperatures may be wrong by a factor of two or more. The Curie–Weiss temperature is +342 K.", "Magnons, by UppASD's linear spin-wave theory without anisotropy: their band is 1730 meV wide, and the stiffness D of ħω = Dq² is 244 meV Å², the geometric mean of three principal values that run from 31 to 690. That is an exchange stiffness A of 0.66 pJ/m. The higher magnons would be broadened by the electrons' spin flips. The model holds these small moments at a fixed size, so its magnons may be far off.", "The remaining notes are on the crystal's structure and ground state.", "The magnetic order is undecided, since the lowest states are too close to rank with confidence.", "The ground state's Fermi level lies about 0.3 eV below a gap of about 6.1 eV, with 2 holes between them for every 18 atoms."]}, "run_times": {"this_property": ["r²SCAN single point (18 atoms, 4×4×4 k-mesh, spin-polarised, light settings): 10 s on 4 vCPUs (AMD EPYC).", "r²SCAN single point with exchange couplings (18 atoms, 7×7×7 k-mesh, spin-polarised): 47 min on 16 vCPUs (Intel Xeon).", "UppASD, classical Heisenberg Monte Carlo temperature scan with the model's ground state and spin waves (9 spins and 1,638 couplings per cell, supercells of some thousands of spins): 74 s on 16 vCPUs (AMD EPYC).", "Together these used 13 vCPU-hours."]}}